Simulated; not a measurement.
{"formula": "PdN4H12I8", "space_group": "P2_1/m", "property": "Bader charges", "method": {"name": "r²SCAN+rVV10, with Bader's analysis of the density", "program": "our DFT code", "known_error": "In our tests on over 100 crystals, our DFT code's and VASP's mean charges of an element differed by 0.01 e in the median, and by about 0.3 e at most, in perchlorates, where our DFT code's match a calculation with all the electrons."}, "notes": ["Sites are numbered by element in the order of the structure's list, and are given only where an element's atoms differ by 0.05 e or more.", "A Bader charge is not an oxidation state: in a salt it's usually smaller, and in an alloy it also counts how the atoms share the space.", "Our own script averages the atoms' charges, and gives any maximum of the density on a bond between two like atoms of a non-metal or metalloid to those atoms.", "The values leave out spin–orbit coupling.", "The remaining notes are on the crystal's structure and ground state.", "With spin–orbit coupling a gap in r²SCAN+rVV10 is usually too narrow, so it needn't be nearer the real one than the gap without."], "caution": "The crystal's structure or ground state is in some doubt; see the notes after the results.", "structure": {"cell": {"a": 9.55, "b": 8.334, "c": 12.662, "beta": 102.22}, "sites": [["Pd", "2e", 0.1484, 0.25, 0.2359], ["N", "4f", 0.0016, 0.0772, 0.2515], ["N", "4f", 0.2941, 0.0753, 0.2203], ["H", "4f", 0.0619, 0.55, 0.8218], ["H", "4f", 0.05, 0.5267, 0.2834], ["H", "4f", 0.0647, 0.6109, 0.6989], ["H", "4f", 0.2451, -0.026, 0.1848], ["H", "4f", 0.3519, 0.0436, 0.2947], ["H", "4f", 0.3654, 0.1093, 0.1748], ["I", "2e", 0.1015, 0.25, 0.5496], ["I", "2e", 0.2025, 0.25, 0.9078], ["I", "2e", 0.382, 0.25, 0.5128], ["I", "2e", 0.4822, 0.25, 0.8448], ["I", "2e", 0.6029, 0.25, 0.1033], ["I", "2e", 0.6772, 0.25, 0.3319], ["I", "2e", 0.7908, 0.25, 0.5984], ["I", "2e", 0.9185, 0.25, 0.9591]], "relaxed_in": "r²SCAN+rVV10", "starting_structure": "a calculated one from the Materials Project"}, "values": {"mean_charges_e": {"Pd": 0.77, "N": -1.09, "H": 0.43, "I": -0.19}, "charges_of_unlike_sites_e": {"I1": -0.04, "I2": -0.02, "I3": -0.2, "I4": -0.24, "I5": -0.11, "I6": -0.15, "I7": -0.41, "I8": -0.35}, "mean_basin_volumes_Å3": {"Pd": 18.8, "N": 14.1, "H": 3.8, "I": 46.5}}, "ground_state": {"method": "r²SCAN+rVV10", "program": "our DFT code", "energy_above_hull_meV_per_atom": 58, "magnetic_order": "none"}, "notes_on_the_results": {"notes": ["The remaining notes are on the crystal's structure and ground state.", "The ground state's band edges weren't searched for again with spin–orbit coupling, so its gap with that may be too wide.", "In our tests on crystals of molecules, so narrow a gap in r²SCAN+rVV10 was typically 25 to 40% narrower than HSE06's."]}, "run_times": {"this_property": ["Our DFT code, r²SCAN+rVV10 single point with Bader charges (50 atoms, 48 k-points): 62 s on 16 vCPUs (Intel Xeon)."]}}